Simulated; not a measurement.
{"formula": "Nb5Rh6Ga", "space_group": "Immm", "property": "electric field gradients and quadrupole couplings", "method": {"name": "r²SCAN", "program": "dft", "known_error": "In our tests on 74 crystals, 83 quadrupole couplings of various elements lay typically 10% from the measured ones, and within 25% four times in five, though small ones can be far off."}, "notes": ["The gradients are for atoms at rest. Vzz is the tensor's principal value of largest size. A coupling is the size of eQVzz/h, for the isotope's tabulated quadrupole moment Q (Stone, IAEA, INDC(NDS)-0833, 2021). A site's number counts its element's sites in the structure's order."], "values": {"sites": {"Nb1": {"Vzz_1e21_V_per_m2": -2.46, "asymmetry": 0.04, "isotope": "93Nb", "quadrupole_coupling_size_MHz": 19.0, "highest_NQR_line_MHz": 3.17}, "Nb2": {"Vzz_1e21_V_per_m2": -1.28, "asymmetry": 0.01, "isotope": "93Nb", "quadrupole_coupling_size_MHz": 9.91, "highest_NQR_line_MHz": 1.65}, "Nb3": {"Vzz_1e21_V_per_m2": 2.51, "asymmetry": 0.77, "isotope": "93Nb", "quadrupole_coupling_size_MHz": 19.4, "highest_NQR_line_MHz": 3.08}, "Rh1": {"Vzz_1e21_V_per_m2": 2.02, "asymmetry": 0.6}, "Rh2": {"Vzz_1e21_V_per_m2": 3.43, "asymmetry": 0.61}, "Ga": {"Vzz_1e21_V_per_m2": -2.73, "asymmetry": 0.27, "Vzz_axis": "along a", "isotope": "69Ga", "quadrupole_coupling_size_MHz": 11.3, "highest_NQR_line_MHz": 5.71}}}, "structure": {"cell": {"a": 4.125, "b": 7.305, "c": 12.233}, "sites": [["Nb", "2a", 0, 0, 0], ["Nb", "4i", 0, 0, 0.3183], ["Nb", "4j", 0.5, 0, 0.1446], ["Rh", "4h", 0, 0.215, 0.5], ["Rh", "8l", 0, 0.2661, 0.1673], ["Ga", "2d", 0.5, 0, 0.5]], "relaxed_in": "r²SCAN", "starting_structure": "a guess, made by putting other elements into another crystal's structure, and relaxing or resizing it with learned potentials"}, "ground_state": {"method": "r²SCAN", "program": "dft", "energy_above_hull_meV_per_atom": 0, "magnetic_order": "none"}, "notes_on_the_results": {"notes": ["By Löwdin's projections, Ga's p orbital along the axis of Vzz holds 0.86 electrons, and the two across it 0.83 each on average. These counts move charge from anions to cations, so they compare only between sites with like neighbours, and to about 0.03 electron. In our tests an imbalance of under 0.2 electron followed the gradient poorly.", "At Nb1, Nb2, Nb3, Rh1 and Rh2, a coarser mesh of k-points may change the gradient by up to a quarter, or by 0.04 × 10²¹ V/m² where it is small."]}, "run_times": {"this_property": ["r²SCAN single point with electric field gradients (12 atoms, 1,080 k-points): 22 s on 16 vCPUs (AMD EPYC).", "r²SCAN single point with electric field gradients (12 atoms, 480 k-points): 33 s on 4 vCPUs (AMD EPYC).", "r²SCAN single point (12 atoms, 480 k-points): 52 s on 4 vCPUs (AMD EPYC).", "Together these used 12 vCPU-minutes."]}}